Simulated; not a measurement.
{"formula": "La2Pt2Ge", "space_group": "Immm", "property": "relaxed structure and formation energy", "method": {"name": "r²SCAN", "program": "our DFT code", "known_error": "On alloys and other crystals with few anions or none in our tests, it missed measured formation enthalpies by 0.05 eV per atom and volumes by 1.5% on average. Its competing phases and elements may have used any of our builds. Put on one zero, their energies agreed within 0.13 meV per atom in nine of ten, but about one magnetic run in fifty ended in another state."}, "notes": ["A learned potential took the relaxation's first steps, and DFT finished it. No distortion of lower symmetry was looked for, except any that an order of spins or orbitals brings, so the crystal may be unstable against one.", "The values with spin–orbit coupling rest on a further run, with no atom moved. All the others leave it out. In our tests on six compounds, our DFT code and VASP differed by 0.01 eV per atom on average in the coupling's effect on the formation energy.", "The hull is built from a list of measured and predicted phases of these elements, in the same method. Most of those were relaxed by a learned potential and then loosely by DFT, which in a few left the potential's cell as it was.", "In our tests the cohesive energies of 22 transition metals missed by 0.4 eV per atom on average, and a compound carries its elements' errors in proportion.", "The states at the Fermi level are averaged over about 0.1 eV.", "The formation energy is relative to double hcp La, fcc Pt and diamond Ge.", "Our list of phases has no other structure of this formula, so none was compared."], "values": {"formation_energy_eV_per_atom": -1.132, "energy_above_hull_meV_per_atom": 101, "cohesive_energy_eV_per_atom": 5.75, "band_gap_eV": 0.0, "states_at_fermi_level_per_eV_per_atom": 0.29, "unenhanced_sommerfeld_coefficient_mJ_per_K2_per_mol_of_atoms": 0.69, "density_g_per_cm3": 10.82, "volume_Å3_per_atom": 22.74, "magnetic_order": "none", "formation_energy_with_spin_orbit_eV_per_atom": -1.108, "band_gap_with_spin_orbit_eV": 0.0, "states_at_fermi_level_with_spin_orbit_per_eV_per_atom": 0.3, "dimensions_of_bonding": 3, "is_polar": false, "nearest_neighbours_Å": {"Pt–Ge": 2.73, "Pt–Pt": 2.73, "La–Pt": 3.01}, "neighbours": {"La": "6 Pt (2 at 3.01 and 4 at 3.18 Å), 4 Ge (2 at 3.34 and 2 at 3.48 Å) and 5 La (1 at 3.47 and 4 at 3.76 Å)", "Pt": "2 Pt at 2.73 and 2.97 Å, 2 Ge at 2.73 Å and 6 La (2 at 3.01 and 4 at 3.18 Å)", "Ge": "4 Pt at 2.73 Å and 8 La (4 at 3.34 and 4 at 3.48 Å) [icosahedron]"}, "lowest_mixture_of_other_formulas": [{"formula": "LaPtGe", "space_group": "I4_1md", "share_of_atoms": 0.6, "formation_energy_eV_per_atom": -1.206, "structure_is_from": "the Materials Project"}, {"formula": "LaPt", "space_group": "Cmcm", "share_of_atoms": 0.4, "formation_energy_eV_per_atom": -1.273, "structure_is_from": "the Materials Project"}], "energy_above_that_mixture_meV_per_atom": 101}, "structure": {"cell": {"a": 4.59, "b": 5.697, "c": 8.698}, "sites": [["La", "4i", 0, 0, 0.3005], ["Pt", "4g", 0, 0.2606, 0], ["Ge", "2b", 0, 0.5, 0.5]], "relaxed_in": "r²SCAN", "before_relaxation": {"source": "a guess, made by putting other elements into a known structure and scaling its cell", "space_group": "Immm", "cell": {"a": 4.54, "b": 5.659, "c": 8.854}, "sites": [["La", "4i", 0, 0, 0.296], ["Pt", "4g", 0, 0.2641, 0], ["Ge", "2b", 0, 0.5, 0.5]]}}, "notes_on_the_results": {"notes": ["No lower state came from starting with parallel spins.", "Its electrons could fill whole bands, but these overlap the next by at least 1.19 eV."]}, "run_times": {"relaxation_and_ground_state": ["The learned potential PET-MAD, first guess at the structure, which DFT may not use (5 atoms): 15 s on 4 vCPUs (AMD EPYC).", "Our DFT code, r²SCAN single point, 5 runs (5 atoms): from 6 s (256 k-points, light settings) to 14 s (864 k-points) on 4 vCPUs (AMD EPYC), summing to 49 s.", "Our DFT code, r²SCAN relaxation (5 atoms, 384 k-points, 7 steps): 22 s on 4 vCPUs (AMD EPYC).", "Our DFT code, r²SCAN relaxation (5 atoms, 864 k-points, 4 steps): 10 s on 16 vCPUs (AMD EPYC).", "Our DFT code, r²SCAN single point with band energies (5 atoms, 540 k-points, bands at 322 k-points): 7 s on 16 vCPUs (AMD EPYC).", "Our DFT code, r²SCAN single point with density of states (5 atoms, 192 k-points, 1,536-point k-mesh for the density of states): 11 s on 4 vCPUs (AMD EPYC).", "Our DFT code, r²SCAN+SOC single point with density of states (5 atoms, 192 k-points, 1,536-point k-mesh for the density of states): 18 s on 16 vCPUs (AMD EPYC).", "Together these used 16 vCPU-minutes."]}}